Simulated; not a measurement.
{"material": "Y₀.₅Bi₀.₅InO₃/Ca₀.₅Pb₀.₅ZrO₃ on Ca₀.₅Pb₀.₅ZrO₃(001)", "family": "junctions of perovskite oxides", "design": {"substrate": "Ca0.5Pb0.5ZrO3", "face": "001", "first": "Y0.5Bi0.5InO3", "second": "Ca0.5Pb0.5ZrO3"}, "junction": "Y₀.₅Bi₀.₅InO₃/Ca₀.₅Pb₀.₅ZrO₃ on Ca₀.₅Pb₀.₅ZrO₃(001)", "structure": "perovskite", "substrate": "Ca₀.₅Pb₀.₅ZrO₃", "face": "(001)", "method": {"program": "dft", "version": "0.2.0 for most permittivities and relaxations of superlattices", "settings": "PAW at 520 eV. Each layer is relaxed in r²SCAN as a strained bulk crystal. Its band edges are those of a dielectric-dependent hybrid, which is PBE0 with its share of exact exchange set once to the inverse of the layer's electronic permittivity in r²SCAN. r²SCAN adds the shifts from a finer k-mesh and from spin–orbit coupling. The potentials at the atoms of an r²SCAN superlattice line up the two layers, whose middles are held while the interfaces relax, and the barriers are the mean of its two interfaces'."}, "check_against_measurements": {"summary": "The barrier for holes was compared with five measured junctions (Schafranek et al., 2011; Treske et al., 2015; Baniecki et al., 2017; Kim et al., 2019; Hoffmann et al., 2026), which are too few for a verdict. Two of the five are photoemission values that their authors think 0.3 and 0.4 eV too small, and two more junctions were left out since laboratories disagree. Its mean error was 0.58 eV in a value, more than the measured values' mean size of 0.34 eV, and 0.43 eV in a change between two junctions, which beats predicting no change (0.73 eV) only through one of the five. Two barriers calculated as 1.1 eV were measured as 0.16 and 0.30 eV, and one calculated as −0.54 eV as 0.15 eV. HSE06, which hadn't been chosen beforehand, did better on the same five, with 0.37 eV in a value and 0.16 eV in a change. The barrier for electrons did worse than predicting no change, with a mean error of 1.2 eV on six junctions, whose values were derived from valence offsets and gaps, or from tunnelling fits that their authors call underestimates (Kim et al., 2017 and 2019; Cho et al., 2021). Alloys and the gaps are unchecked.", "properties": {"barrier for holes": {"bar": "missed, with too few cases, an error in a change of 0.43 eV, against a bar of 0.35 and 0.73 for predicting no change, and an error in a value of 0.58 eV, against a bar of 0.17", "least_change_taken_as_resolved": "0.75 eV"}}, "failed": {"barrier for electrons": "an error in a change of 0.83 eV, against a bar of 0.13 and 0.27 for predicting no change"}}, "warnings": "An alloy is one small ordered cell, the interfaces are undoped, and the atoms don't vibrate. Whether a layer could be grown, or would relax its strain, separate or take another structure, is untested. Each bulk layer keeps a centre of inversion, so a ferroelectric is calculated unpolarised. The superlattice's free planes can polarise. In five junctions with a titanate, barring their moves in the plane changed the r²SCAN line-up by up to 0.05 eV. Relaxed in the DFT code's r²SCAN, eleven alloys' lattice constants lay from 0.1% below to 0.8% above the interpolated ones, so an alloy's strains can be out by that much. Two B cations in equal amounts are in rock-salt order, whose gap may be far from a random alloy's. The layers share an AO plane at one interface and a BO₂ plane at the other, and the barriers are the mean of the two. Those planes leave no charge even where the cations' valences differ, so any electron gas is left out.", "definitions": "The barrier for electrons is the second layer's conduction edge less the first's, and that for holes is the first's valence edge less the second's. Of the four methods, the last is the result, and the only one that the check against measurements speaks of. The substrate only sets the lattice in the plane. Strain is positive under tension, against a lattice that in an alloy is interpolated linearly between calculated ones.", "barriers_from_the_first_layer_into_the_second_eV": {"r²SCAN": {"electrons": -0.114, "holes": -0.109}, "HSE06": {"electrons": 0.015, "holes": -0.219}, "dielectric-dependent hybrid": {"electrons": 0.013, "holes": -0.206}, "that hybrid with spin–orbit coupling": {"electrons": 0.382, "holes": -0.219}}, "calculated_alignment": "staggered (type II)", "layers": [{"material": "Y₀.₅Bi₀.₅InO₃", "is_an_ordered_model_of_an_alloy": true, "strains_along_the_cell_vectors_in_the_plane_percent": [0.42, 0.42], "principal_strains_in_the_plane_percent": [0.42, 0.42], "strain_along_the_growth_percent": -0.4, "mean_bonds_A": {"In–O": 2.176}, "mean_B_O_B_angles_degrees": {"in the plane": 139.4, "across the plane": 134.9}, "electronic_permittivity_r2scan": 5.01, "share_of_exact_exchange": 0.2, "orbitals_of_the_edges_r2scan": {"valence": {"O 2s": 0.006, "O 2p": 0.819, "In 5p": 0.005, "Y 4d": 0.019, "Bi 6s": 0.136, "Bi 6p": 0.008}, "conduction": {"O 2s": 0.165, "O 2p": 0.166, "In 5s": 0.393, "In 5p": 0.027, "Y 5s": 0.068, "Y 4d": 0.016, "Bi 6s": 0.035, "Bi 6p": 0.127}}, "gap_eV": {"r²SCAN": 3.554, "HSE06": 4.283, "dielectric-dependent hybrid": 4.595, "that hybrid with spin–orbit coupling": 4.181}, "structure_before_relaxing_A": {"symbols": ["O", "O", "O", "O", "O", "O", "O", "O", "O", "O", "O", "O", "In", "In", "In", "In", "Y", "Bi", "Y", "Bi"], "cell": [[5.758, 0.0, 0.0], [0.0, 5.758, 0.0], [0.0, 0.0, 8.088704]], "positions": [[1.29555, 1.58345, -0.20222], [4.17455, 1.29555, 0.20222], [1.58345, 4.46245, -0.20222], [4.46245, 4.17455, 0.20222], [0.287896, 0.0, 2.022176], [2.591104, 2.879, 2.022176], [1.29555, 1.58345, 4.246572], [4.17455, 1.29555, 3.842132], [1.58345, 4.46245, 4.246572], [4.46245, 4.17455, 3.842132], [-0.287896, 0.0, 6.066528], [3.166896, 2.879, 6.066528], [0.0, 0.0, 0.0], [2.879, 2.879, 0.0], [0.0, 0.0, 4.044352], [2.879, 2.879, 4.044352], [2.879, 0.0, 2.022176], [0.0, 2.879, 2.022176], [2.879, 0.0, 6.066528], [0.0, 2.879, 6.066528]]}, "structure_after_relaxing_A": {"symbols": ["O", "O", "O", "O", "O", "O", "O", "O", "O", "O", "O", "O", "In", "In", "In", "In", "Y", "Bi", "Y", "Bi"], "cell": [[5.758, 0.0, 0.0], [0.0, 5.758, 0.0], [0.0, 0.0, 8.076647]], "positions": [[1.106866, 1.759454, 7.497467], [3.89325, 1.04676, 0.499035], [1.86475, 4.71124, 7.577612], [4.651134, 3.998546, 0.579181], [0.795833, 0.24574, 2.019162], [2.124666, 3.261393, 2.019162], [1.106866, 1.759454, 4.617504], [3.89325, 1.04676, 3.539288], [1.86475, 4.71124, 4.537359], [4.651134, 3.998546, 3.459143], [4.962167, -0.24574, 6.057486], [3.633334, 2.496607, 6.057486], [-0.0, 0.0, -0.0], [2.879, 2.879, -0.0], [-0.0, 0.0, 4.038324], [2.879, 2.879, 4.038324], [2.938506, -0.299129, 2.019162], [-0.0735, 2.654425, 2.019162], [2.819494, 0.299129, 6.057486], [0.0735, 3.103575, 6.057486]]}}, {"material": "Ca₀.₅Pb₀.₅ZrO₃", "is_an_ordered_model_of_an_alloy": true, "strains_along_the_cell_vectors_in_the_plane_percent": [0.0, 0.0], "principal_strains_in_the_plane_percent": [0.0, 0.0], "strain_along_the_growth_percent": 0.04, "mean_bonds_A": {"Zr–O": 2.104}, "mean_B_O_B_angles_degrees": {"in the plane": 151.2, "across the plane": 150.3}, "electronic_permittivity_r2scan": 5.03, "share_of_exact_exchange": 0.199, "orbitals_of_the_edges_r2scan": {"valence": {"O 2p": 0.746, "Pb 6s": 0.244, "Pb 6p": 0.006}, "conduction": {"O 2p": 0.012, "Zr 4d": 0.944, "Pb 6p": 0.035}}, "gap_eV": {"r²SCAN": 3.332, "HSE06": 4.079, "dielectric-dependent hybrid": 4.401, "that hybrid with spin–orbit coupling": 4.344}, "structure_before_relaxing_A": {"symbols": ["O", "O", "O", "O", "O", "O", "O", "O", "O", "O", "O", "O", "Zr", "Zr", "Zr", "Zr", "Ca", "Pb", "Ca", "Pb"], "cell": [[5.758, 0.0, 0.0], [0.0, 5.758, 0.0], [0.0, 0.0, 8.144]], "positions": [[1.29555, 1.58345, -0.203576], [4.17455, 1.29555, 0.203576], [1.58345, 4.46245, -0.203576], [4.46245, 4.17455, 0.203576], [0.287934, 0.0, 2.036], [2.591066, 2.879, 2.036], [1.29555, 1.58345, 4.275576], [4.17455, 1.29555, 3.868424], [1.58345, 4.46245, 4.275576], [4.46245, 4.17455, 3.868424], [-0.287934, 0.0, 6.108], [3.166934, 2.879, 6.108], [0.0, 0.0, 0.0], [2.879, 2.879, 0.0], [0.0, 0.0, 4.072], [2.879, 2.879, 4.072], [2.879, 0.0, 2.036], [0.0, 2.879, 2.036], [2.879, 0.0, 6.108], [0.0, 2.879, 6.108]]}, "structure_after_relaxing_A": {"symbols": ["O", "O", "O", "O", "O", "O", "O", "O", "O", "O", "O", "O", "Zr", "Zr", "Zr", "Zr", "Ca", "Pb", "Ca", "Pb"], "cell": [[5.758, 0.0, 0.0], [0.0, 5.758, 0.0], [0.0, 0.0, 8.146862]], "positions": [[1.225918, 1.652023, 7.784355], [4.039488, 1.165389, 0.418962], [1.718512, 4.592611, 7.727899], [4.532082, 4.105977, 0.362507], [0.569071, 0.016708, 2.036715], [2.431291, 3.127254, 2.036715], [1.225918, 1.652023, 4.435938], [4.039488, 1.165389, 3.654469], [1.718512, 4.592611, 4.492393], [4.532082, 4.105977, 3.710924], [5.188929, -0.016708, 6.110146], [3.326709, 2.630746, 6.110146], [-0.0, -0.0, -0.0], [2.879, 2.879, -0.0], [-0.0, -0.0, 4.073431], [2.879, 2.879, 4.073431], [2.927114, -0.226347, 2.036715], [-0.061565, 2.748565, 2.036715], [2.830886, 0.226347, 6.110146], [0.061565, 3.009435, 6.110146]]}}], "superlattice": {"thicknesses_A": {"Ca₀.₅Pb₀.₅ZrO₃": 22.4, "Y₀.₅Bi₀.₅InO₃": 26.2}, "atoms_held": [1, 3, 6, 8, 11, 14, 17, 20, 23, 26, 29, 31, 34, 36, 39, 42, 45, 48, 51, 53, 56, 59, 63, 66, 70, 73, 76, 79, 82, 85, 89, 92, 95, 98, 102, 105, 108, 111, 115, 118], "structure_before_relaxing_A": {"symbols": ["O", "O", "O", "O", "O", "O", "O", "O", "O", "O", "O", "O", "O", "O", "O", "O", "O", "O", "O", "O", "O", "O", "O", "O", "O", "O", "O", "O", "O", "O", "O", "O", "O", "Zr", "Zr", "Zr", "Zr", "Zr", "Zr", "Zr", "Zr", "Zr", "Zr", "Zr", "Ca", "Ca", "Ca", "Pb", "Pb", "Pb", "Ca", "Ca", "Pb", "Pb", "Pb", "O", "O", "O", "O", "O", "O", "O", "O", "O", "O", "O", "O", "O", "O", "O", "O", "O", "O", "O", "O", "O", "O", "O", "O", "O", "O", "O", "O", "O", "O", "O", "O", "O", "O", "O", "O", "O", "O", "O", "In", "In", "In", "In", "In", "In", "In", "In", "In", "In", "In", "In", "In", "Y", "Y", "Y", "Bi", "Bi", "Bi", "Y", "Y", "Y", "Y", "Bi", "Bi", "Bi"], "cell": [[5.758, 0.0, 0.0], [0.0, 5.758, 0.0], [0.0, 0.0, 48.652973]], "positions": [[1.225918, 1.652023, 48.290467], [1.225918, 1.652023, 7.784355], [1.225918, 1.652023, 15.931217], [4.039488, 1.165389, 8.565824], [4.039488, 1.165389, 16.712686], [1.718512, 4.592611, 48.23401], [1.718512, 4.592611, 7.727899], [1.718512, 4.592611, 15.874761], [4.532082, 4.105977, 8.509369], [4.532082, 4.105977, 16.656231], [0.569071, 0.016708, 2.036715], [0.569071, 0.016708, 10.183577], [0.569071, 0.016708, 18.330439], [2.431291, 3.127254, 2.036715], [2.431291, 3.127254, 10.183577], [2.431291, 3.127254, 18.330439], [1.225918, 1.652023, 4.435938], [1.225918, 1.652023, 12.5828], [1.225918, 1.652023, 20.729662], [4.039488, 1.165389, 3.654469], [4.039488, 1.165389, 11.801331], [4.039488, 1.165389, 19.948193], [1.718512, 4.592611, 4.492393], [1.718512, 4.592611, 12.639255], [1.718512, 4.592611, 20.786117], [4.532082, 4.105977, 3.710924], [4.532082, 4.105977, 11.857786], [4.532082, 4.105977, 20.004648], [5.188929, 5.741292, 6.110146], [5.188929, 5.741292, 14.257008], [3.326709, 2.630746, 6.110146], [3.326709, 2.630746, 14.257008], [3.326709, 2.630746, 22.40387], [0.0, 0.0, 0.0], [0.0, 0.0, 8.146862], [0.0, 0.0, 16.293724], [2.879, 2.879, 8.146862], [2.879, 2.879, 16.293724], [0.0, 0.0, 4.073431], [0.0, 0.0, 12.220293], [0.0, 0.0, 20.367155], [2.879, 2.879, 4.073431], [2.879, 2.879, 12.220293], [2.879, 2.879, 20.367155], [2.927114, 5.531653, 2.036715], [2.927114, 5.531653, 10.183577], [2.927114, 5.531653, 18.330439], [5.696435, 2.748565, 2.036715], [5.696435, 2.748565, 10.183577], [5.696435, 2.748565, 18.330439], [2.830886, 0.226347, 6.110146], [2.830886, 0.226347, 14.257008], [0.061565, 3.009435, 6.110146], [0.061565, 3.009435, 14.257008], [0.061565, 3.009435, 22.40387], [1.106866, 1.759454, 23.843852], [1.106866, 1.759454, 31.920499], [1.106866, 1.759454, 39.997146], [3.89325, 1.04676, 24.922067], [3.89325, 1.04676, 32.998714], [3.89325, 1.04676, 41.075361], [3.89325, 1.04676, 0.499035], [1.86475, 4.71124, 23.923997], [1.86475, 4.71124, 32.000644], [1.86475, 4.71124, 40.077291], [4.651134, 3.998546, 25.002213], [4.651134, 3.998546, 33.07886], [4.651134, 3.998546, 41.155507], [4.651134, 3.998546, 0.579181], [0.795833, 0.24574, 26.442194], [0.795833, 0.24574, 34.518841], [0.795833, 0.24574, 42.595488], [2.124666, 3.261393, 26.442194], [2.124666, 3.261393, 34.518841], [2.124666, 3.261393, 42.595488], [1.106866, 1.759454, 29.040536], [1.106866, 1.759454, 37.117183], [1.106866, 1.759454, 45.19383], [3.89325, 1.04676, 27.96232], [3.89325, 1.04676, 36.038967], [3.89325, 1.04676, 44.115614], [1.86475, 4.71124, 28.960391], [1.86475, 4.71124, 37.037038], [1.86475, 4.71124, 45.113685], [4.651134, 3.998546, 27.882175], [4.651134, 3.998546, 35.958822], [4.651134, 3.998546, 44.035469], [4.962167, 5.51226, 22.403871], [4.962167, 5.51226, 30.480518], [4.962167, 5.51226, 38.557165], [4.962167, 5.51226, 46.633812], [3.633334, 2.496607, 30.480518], [3.633334, 2.496607, 38.557165], [3.633334, 2.496607, 46.633812], [0.0, 0.0, 24.423032], [0.0, 0.0, 32.499679], [0.0, 0.0, 40.576326], [2.879, 2.879, 24.423032], [2.879, 2.879, 32.499679], [2.879, 2.879, 40.576326], [2.879, 2.879, -0.0], [0.0, 0.0, 28.461356], [0.0, 0.0, 36.538003], [0.0, 0.0, 44.61465], [2.879, 2.879, 28.461356], [2.879, 2.879, 36.538003], [2.879, 2.879, 44.61465], [2.938506, 5.458871, 26.442194], [2.938506, 5.458871, 34.518841], [2.938506, 5.458871, 42.595488], [5.6845, 2.654425, 26.442194], [5.6845, 2.654425, 34.518841], [5.6845, 2.654425, 42.595488], [2.819494, 0.299129, 22.403871], [2.819494, 0.299129, 30.480518], [2.819494, 0.299129, 38.557165], [2.819494, 0.299129, 46.633812], [0.0735, 3.103575, 30.480518], [0.0735, 3.103575, 38.557165], [0.0735, 3.103575, 46.633812]]}, "structure_after_relaxing_A": {"symbols": ["O", "O", "O", "O", "O", "O", "O", "O", "O", "O", "O", "O", "O", "O", "O", "O", "O", "O", "O", "O", "O", "O", "O", "O", "O", "O", "O", "O", "O", "O", "O", "O", "O", "Zr", "Zr", "Zr", "Zr", "Zr", "Zr", "Zr", "Zr", "Zr", "Zr", "Zr", "Ca", "Ca", "Ca", "Pb", "Pb", "Pb", "Ca", "Ca", "Pb", "Pb", "Pb", "O", "O", "O", "O", "O", "O", "O", "O", "O", "O", "O", "O", "O", "O", "O", "O", "O", "O", "O", "O", "O", "O", "O", "O", "O", "O", "O", "O", "O", "O", "O", "O", "O", "O", "O", "O", "O", "O", "O", "In", "In", "In", "In", "In", "In", "In", "In", "In", "In", "In", "In", "In", "Y", "Y", "Y", "Bi", "Bi", "Bi", "Y", "Y", "Y", "Y", "Bi", "Bi", "Bi"], "cell": [[5.758, 0.0, 0.0], [0.0, 5.758, 0.0], [0.0, 0.0, 48.652973]], "positions": [[1.115416, 1.658154, 48.108383], [1.225918, 1.652023, 7.784355], [1.233273, 1.648428, 15.923804], [4.039488, 1.165389, 8.565824], [4.046467, 1.175404, 16.711732], [1.717449, 4.640325, 48.101912], [1.718512, 4.592611, 7.727899], [1.716017, 4.591663, 15.867207], [4.532082, 4.105977, 8.509369], [4.528787, 4.112658, 16.651356], [0.521809, -0.002257, 2.015612], [0.569071, 0.016708, 10.183577], [0.582583, 0.016263, 18.33095], [2.423075, 3.164217, 2.051737], [2.431291, 3.127254, 10.183577], [2.416919, 3.140407, 18.329836], [1.230246, 1.640496, 4.435519], [1.225918, 1.652023, 12.5828], [1.274269, 1.633353, 20.780929], [4.004765, 1.135652, 3.687902], [4.039488, 1.165389, 11.801331], [4.070005, 1.204691, 19.910033], [1.717679, 4.59973, 4.470331], [1.718512, 4.592611, 12.639255], [1.794838, 4.673131, 20.846558], [4.556128, 4.082496, 3.726761], [4.532082, 4.105977, 11.857786], [4.536655, 4.133542, 19.920395], [5.186106, 5.735177, 6.110136], [5.188929, 5.741292, 14.257008], [3.32711, 2.641383, 6.110477], [3.326709, 2.630746, 14.257008], [3.407958, 2.566906, 22.341064], [-0.084025, -0.002932, 0.002516], [0.0, 0.0, 8.146862], [0.005765, 0.002407, 16.29611], [2.879, 2.879, 8.146862], [2.875643, 2.883701, 16.293293], [-0.022834, 0.00806, 4.082857], [0.0, 0.0, 12.220293], [-0.019104, 0.016954, 20.367685], [2.88352, 2.876333, 4.070211], [2.879, 2.879, 12.220293], [2.898589, 2.921858, 20.364383], [2.848683, 5.531897, 2.104482], [2.927114, 5.531653, 10.183577], [2.936886, 5.548546, 18.325803], [5.753248, 2.78023, 2.043594], [5.696435, 2.748565, 10.183577], [5.686745, 2.753365, 18.305987], [2.822578, 0.231787, 6.100282], [2.830886, 0.226347, 14.257008], [0.060655, 3.01682, 6.109997], [0.061565, 3.009435, 14.257008], [0.077257, 3.028215, 22.444666], [1.228095, 1.630602, 23.852874], [1.106866, 1.759454, 31.920499], [1.105086, 1.756824, 39.991508], [3.916425, 1.031648, 24.857293], [3.89325, 1.04676, 32.998714], [3.889656, 1.04406, 41.062701], [3.888404, 0.941431, 0.354572], [1.886232, 4.704632, 23.972643], [1.86475, 4.71124, 32.000644], [1.852396, 4.699672, 40.064397], [4.638536, 4.004873, 25.010585], [4.651134, 3.998546, 33.07886], [4.627114, 4.016891, 41.187564], [4.754954, 3.911895, 0.252569], [0.799643, 0.239268, 26.458487], [0.795833, 0.24574, 34.518841], [0.816954, 0.248003, 42.582124], [2.132216, 3.256582, 26.457077], [2.124666, 3.261393, 34.518841], [2.133654, 3.255632, 42.601371], [1.116266, 1.756235, 29.040801], [1.106866, 1.759454, 37.117183], [1.183139, 1.697279, 45.251953], [3.924495, 1.06102, 27.905167], [3.89325, 1.04676, 36.038967], [3.962453, 1.066879, 44.071365], [1.879502, 4.710144, 28.972372], [1.86475, 4.71124, 37.037038], [1.914523, 4.718715, 45.087697], [4.68398, 3.972815, 27.906549], [4.651134, 3.998546, 35.958822], [4.699344, 3.972951, 44.081617], [5.021476, 5.705459, 22.336438], [4.961628, 5.514558, 30.477746], [4.962167, 5.51226, 38.557165], [5.001856, 5.544417, 46.637042], [3.638471, 2.48909, 30.478727], [3.633334, 2.496607, 38.557165], [3.616218, 2.490249, 46.629133], [0.01829, -0.022714, 24.427249], [0.0, 0.0, 32.499679], [0.00035, -0.001473, 40.574271], [2.874833, 2.870419, 24.431658], [2.879, 2.879, 32.499679], [2.873645, 2.876724, 40.578369], [2.892758, 2.876147, -0.002109], [0.008951, -0.006307, 28.463772], [0.0, 0.0, 36.538003], [0.039483, -0.002778, 44.598202], [2.88842, 2.876911, 28.462804], [2.879, 2.879, 36.538003], [2.884116, 2.863606, 44.611085], [2.938276, 5.459739, 26.402019], [2.938506, 5.458871, 34.518841], [2.954005, 5.454181, 42.60076], [5.688042, 2.640459, 26.454552], [5.6845, 2.654425, 34.518841], [5.675076, 2.64779, 42.596897], [2.793446, 0.329154, 22.48089], [2.816699, 0.296576, 30.493542], [2.819494, 0.299129, 38.557165], [2.793396, 0.299962, 46.650729], [0.076241, 3.103725, 30.473139], [0.0735, 3.103575, 38.557165], [0.052008, 3.105195, 46.665159]]}}, "run_times": ["r²SCAN relaxation of a strained layer in the DFT code, 4 runs (20 atoms): 31 to 80 s each on 16 vCPUs (AMD EPYC, Intel Xeon).", "r²SCAN bands and permittivity of a strained layer in the DFT code, 2 runs (20 atoms): 98 to 121 s each on 16 vCPUs (Intel Xeon).", "r²SCAN, HSE06, dielectric-dependent hybrid and spin–orbit levels of a strained layer in the DFT code, 2 runs (20 atoms): 271 to 275 s each on 16 vCPUs (Intel Xeon).", "r²SCAN relaxation of the superlattice (120 atoms): 419 s on 16 vCPUs (Intel Xeon)."]}